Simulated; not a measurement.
{"formula": "ScAu2", "space_group": "I4/mmm", "property": "relaxed structure and ground state", "method": {"name": "HSEsol", "program": "dft", "in_general": "The crystal is relaxed with density functional theory in a plane-wave PAW code, using HSEsol, a hybrid of PBEsol with a quarter of exact exchange at short range, with spin. DFT starts from a learned potential's guess (PET-MAD or PET-OMat) where that lies near the starting structure, and from the starting structure too where the guess goes far. A few collinear magnetic orders are tried wherever a moment survives, and the relaxation keeps the starting symmetry unless such an order lowers it. All this is at 0 K, for perfectly ordered crystals, without zero-point energy, spin–orbit coupling, a Hubbard U or long-range dispersion forces. Here r²SCAN relaxes each crystal first and searches its magnetic orders. HSEsol then relaxes it again on a coarser k-mesh, and its energy is corrected to the usual mesh by the change that r²SCAN shows between the two. In HSE06, where we tested it, that leaves an error of about 2 meV per atom in an insulator, and up to 20 in a metal. Where both functionals give a crystal no moments and a gap of over 0.15 eV, and r²SCAN shows that the coarser mesh displaces its structure, that is corrected in the same way.", "caveats": ["HSEsol keeps HSE06's screening length, which HSE06's authors chose partly by its agreement with 13 solids' measured band gaps."]}, "notes": ["HSEsol began from r²SCAN's result, and ran on a coarser k-mesh. Its energy is corrected to the usual mesh by the change that r²SCAN shows between the two, which in a metal leaves it uncertain by 5 to 20 meV per atom."], "values": {"volume_Å3_per_atom": 17.77, "density_g_per_cm3": 13.67, "formation_energy_eV_per_atom": -0.88, "band_gap_eV": 0.0, "magnetic_order": "none"}, "structure": {"cell": {"a": 3.493, "c": 8.738}, "sites": [["Sc", "2a", 0, 0, 0], ["Au", "4e", 0, 0, 0.3366]], "relaxed_in": "HSEsol", "starting_structure": "a calculated one from the Materials Project", "before_relaxation": {"space_group": "I4/mmm", "cell": {"a": 3.544, "c": 8.777}, "sites": [["Sc", "2a", 0, 0, 0], ["Au", "4e", 0, 0, 0.3369]]}}, "notes_on_the_results": {"notes": ["Relaxed ScAu₂: space group I4/mmm, 3 atoms in the primitive cell, 17.77 Å³ per atom, 13.67 g/cm³", "Neighbours: Sc has 10 Au (8 at 2.85 and 2 at 2.94 Å) and 4 Sc at 3.49 Å. Au has 5 Sc (4 at 2.85 and 1 at 2.94 Å) and 5 Au (1 at 2.85 and 4 at 2.90 Å).", "Formation energy: −0.880 eV per atom, from hcp Sc (space group P6_3/mmc, ferromagnetic in the lowest state that our search found in HSEsol, unlike the real metal) and fcc Au (space group Fm-3m).", "Magnetism: no moments. No lower state with moments came from a search in r²SCAN.", "r²SCAN had relaxed the crystal to 18.31 Å³ per atom.", "Band gap (HSEsol): none, so it is a metal."]}, "run_times": {"this_calculation": ["r²SCAN single point, 6 runs (3 atoms): from 3 s (576 k-points, light settings) to 10 s (4,000 k-points) on 4 vCPUs (AMD EPYC), summing to 34 s.", "r²SCAN relaxation (3 atoms, 864 k-points, 5 steps): 9 s on 4 vCPUs (AMD EPYC).", "r²SCAN relaxation (3 atoms, 4,000 k-points, 5 steps): 11 s on 16 vCPUs (AMD EPYC).", "HSEsol relaxation (3 atoms, 432 k-points, 5 steps): 3.1 min on 16 vCPUs (AMD EPYC).", "Together these used 55 vCPU-minutes."]}}